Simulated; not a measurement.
{"formula": "MnFe5Co6", "space_group": "Immm", "property": "electric field gradients and quadrupole couplings", "method": {"name": "r²SCAN", "program": "dft", "known_error": "In our tests on 74 crystals, none a known magnet or with a U, 83 quadrupole couplings lay typically 10% from the measured ones, but small ones can be far off, and in four salts with nearly degenerate d orbitals Fe's Mössbauer splittings were mostly 1.6 to 3 times too large."}, "notes": ["The gradients are for atoms at rest. Vzz is the tensor's principal value of largest size. A coupling is the size of eQVzz/h, for the isotope's tabulated quadrupole moment Q (Stone, IAEA, INDC(NDS)-0833, 2021). A site's number counts its element's sites in the structure's order.", "At Mn, Fe1, Fe2 and Fe3, a coarser mesh of k-points may change the gradient by up to a quarter, or by 0.04 × 10²¹ V/m² where it is small.", "The gradients are those of the magnetic state, whose order, uneven filling of the orbitals or slight distortion can give a site a gradient or an asymmetry that the structure's symmetry forbids. Where it makes a site's atoms differ, the largest is given. An NQR line leaves out the hyperfine field of that order, which would split it.", "The remaining notes are on the crystal's structure and ground state.", "r²SCAN can give a metal moments that are too large, or that the real one lacks, and can choose the wrong order."], "caution": "Some of these results are doubtful; see the notes after them.", "values": {"sites": {"Mn": {"Vzz_1e21_V_per_m2": -0.06, "asymmetry": 0.43, "isotope": "55Mn", "quadrupole_coupling_size_MHz": 0.468, "highest_NQR_line_MHz": 0.136}, "Fe1": {"Vzz_1e21_V_per_m2": 0.71, "asymmetry": 0.91}, "Fe2": {"Vzz_1e21_V_per_m2": -0.07, "asymmetry": 0.88}, "Fe3": {"Vzz_1e21_V_per_m2": 0.37, "asymmetry": 0.99}, "Co1": {"Vzz_1e21_V_per_m2": 0.92, "asymmetry": 0.36, "Vzz_axis": "along c", "isotope": "59Co", "quadrupole_coupling_size_MHz": 9.38, "highest_NQR_line_MHz": 1.98}, "Co2": {"Vzz_1e21_V_per_m2": -0.74, "asymmetry": 0.12, "Vzz_axis": "along its bonds to Fe and Mn", "isotope": "59Co", "quadrupole_coupling_size_MHz": 7.53, "highest_NQR_line_MHz": 1.61}}}, "structure": {"cell": {"a": 4.023, "b": 5.69, "c": 12.062}, "sites": [["Mn", "2a", 0, 0, 0], ["Fe", "2d", 0.5, 0, 0.5], ["Fe", "4i", 0, 0, 0.3331], ["Fe", "4j", 0.5, 0, 0.1654], ["Co", "4h", 0, 0.2448, 0.5], ["Co", "8l", 0, 0.2526, 0.1685]], "relaxed_in": "r²SCAN", "starting_structure": "a calculated one from the Alexandria database"}, "ground_state": {"method": "r²SCAN", "program": "dft", "energy_above_hull_meV_per_atom": 0, "magnetic_order": "ferromagnetic"}, "notes_on_the_results": {"notes": ["By Löwdin's projections, Co1's d orbitals hold 7.81 electrons, and dxy + dx²−y² − (dxz + dyz)/2 − dz² is +0.04, with z along the axis of Vzz; Co2's d orbitals hold 7.80 electrons, and dxy + dx²−y² − (dxz + dyz)/2 − dz² is −0.03, with z along the axis of Vzz. These counts move charge from anions to cations, so they compare only between sites with like neighbours, and to about 0.03 electron. A positive imbalance makes Vzz more positive, but uneven p orbitals, which aren't counted, often outweigh it.", "Where the asymmetry is near 1, Vzz's sign and axis say little."]}, "run_times": {"this_property": ["r²SCAN single point with electric field gradients, 2 runs (12 atoms, spin-polarised): 33 s (576 k-points) and 89 s (1,536 k-points) on 16 vCPUs (AMD EPYC).", "r²SCAN single point (12 atoms, 576 k-points, spin-polarised): 51 s on 16 vCPUs (AMD EPYC).", "Together these used 46 vCPU-minutes."]}}